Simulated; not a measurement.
{"formula": "SrAlF5", "space_group": "P2_1/c", "property": "point defect", "of": {"defect": "Si on Al's site", "site": ["Al", "4e", 0.2961, 0.206, 0.6641]}, "method": {"name": "r²SCAN supercell at one k-point, searched from several starting structures in PBEsol, relaxed in VASP, given its energies by single points in our DFT code, corrected for its size, and set against HSE06's band edges", "program": "VASP 6.6.1 for the supercells' structures, with our DFT code for their energies, our DFT code for the band edges and the permittivity, and pydefect 0.10.1 for the correction", "known_error": "Twenty donors' levels were 0.15 eV from measured ones on average, but the seven deeper than 0.1 eV were 0.4 off and the worst 1.4; formation energies were 0.5 eV off for Schottky and Frenkel pairs, nearly all in halides, and a like calculation of neutral oxygen vacancies was 0.8 eV off. All those tests but the oxygen vacancies' had VASP's energies for the supercells, and not our DFT code's. The cells weren't relaxed again in our DFT code, which would usually change the energies only slightly."}, "notes": ["The remaining notes are on the crystal's structure and ground state.", "The gap of a halide in r²SCAN is typically 25 to 35% too narrow, by our tests."], "caution": "Some of these results are doubtful; see the notes after them.", "structure": {"cell": {"a": 8.93, "b": 7.446, "c": 13.425, "beta": 127.51}, "sites": [["Sr", "4e", 0.1752, 0.2183, 0.3595], ["Sr", "4e", 0.2642, 0.7202, 0.5395], ["Al", "4e", 0.2961, 0.206, 0.6641], ["Al", "4e", 0.3052, 0.6962, 0.3133], ["F", "4e", 0.0747, 0.2142, 0.6367], ["F", "4e", 0.1179, 0.7303, 0.1507], ["F", "4e", 0.1517, 0.5616, 0.3314], ["F", "4e", 0.2226, 0.611, 0.8489], ["F", "4e", 0.2295, 0.0511, 0.5428], ["F", "4e", 0.2392, 0.1111, 0.0604], ["F", "4e", 0.3704, 0.0122, 0.7757], ["F", "4e", 0.3978, 0.1628, 0.3023], ["F", "4e", 0.458, 0.6901, 0.7865], ["F", "4e", 0.4906, 0.6811, 0.4766]], "relaxed_in": "r²SCAN", "starting_structure": "a measured one from the Crystallography Open Database"}, "values": {"host_band_gap_eV": 9.82, "stable_charges": [1, -1], "transition_levels": [{"charges": "+1/-1", "above_valence_band_eV": 7.79, "below_conduction_band_eV": 2.02}], "formation_energy_with_fermi_level_at_valence_band_top_eV": {"+1": -5.52, "0": 3.27, "-1": 10.06}, "formation_energy_with_fermi_level_in_mid_gap_eV": -0.62, "growth_for_these_energies": {"favours_the_defect": "most", "chemical_potentials_from_elements_at_0_K_eV": {"Si": 0.0, "Al": -2.36}, "in_equilibrium_with": ["elemental Si", "solid Sr₅Al₂F₁₆ from the Materials Project", "solid SrSiF₆ (structure by analogy)"]}}, "ground_state": {"method": "r²SCAN", "program": "our DFT code", "energy_above_hull_meV_per_atom": 0, "magnetic_order": "none"}, "notes_on_the_results": {"notes": ["Charges from +1 to −1 were calculated, in a supercell of 112 atoms whose images lie 11.6 Å apart. There, at one mean-value k-point, away from Γ, VASP relaxed 13 defect structures with PBEsol, and then, with r²SCAN, the best at each charge that the defect held. A relaxation stops, often at its first step in the second functional, once it is predicted to gain under 4 meV more in the first or 8 meV in the second, and that gain is counted. One that runs out of steps may have up to 50 meV left. The size correction (after Kumagai and Oba) uses a static permittivity of 6.6 to 7.2 by axis. Of two sites it is on the one that is lowest at a charge of +1, by 0.03 eV in PBEsol. Its other charges were started only there, and on another site its levels may differ.", "Aligned by the mean electrostatic potential, HSE06's valence-band top lies 1.12 eV below r²SCAN's, and its conduction-band bottom 0.26 eV above r²SCAN's, whose gap is 8.44 eV with the supercell's settings. Unless it is said below, a deep level stays put while those edges move, so its depth changes by that edge's shift.", "The formation energies and levels are from single points in our DFT code with r²SCAN, at the same k-point, on the structures that VASP relaxed: the perfect cell's and the defect's at charges of +1, 0 and −1. The elements' energies are our DFT code's too, as the chemical potentials are. The structures, the spins and the orbitals that decide which states count are VASP's. So are r²SCAN's own gap and band edges above.", "The level (+1/−1) takes more than one electron at once (negative U), and there the charge 0 lies 1.00 eV higher.", "At a charge of +1, it has 6 F at 1.67 to 1.75 Å, where Al had 6 F at 1.78 to 1.89 Å. At a charge of −1, it has 3 F at 1.72 to 1.75 Å, where Al had 6 F at 1.78 to 1.89 Å (of which 3 F are now 2.45 to 3.59 Å away), and lies 0.5 Å off the site, and one F atom has moved 1.9 Å away from the defect's site.", "F₂ is taken as no richer than at 1000 K and 1 bar, and all else is at 0 K. With the Fermi level less than 5.52 eV above the valence-band top its energy is below zero, so it would form until it had pushed the Fermi level back.", "Only the nearest neighbours are listed, so longer bonds may be left out. HSE06 often makes so wide a gap too narrow, by a few tenths of an eV or, in the widest, by over 2 eV, so levels may lie further from one edge or both than is given, and one just inside the true gap may be missed. The edges' error also passes into the formation energies of charged states, and of those with a shallow or localised carrier."]}, "run_times": {"this_property": ["Our DFT code, r²SCAN single point (56 atoms, 18 k-points): 13 s on 16 vCPUs (Intel Xeon).", "Our DFT code, HSE06 single point with band energies (56 atoms, 8 k-points, bands at 2 k-points): 1.7 min on 32 vCPUs (AMD EPYC).", "Our DFT code, r²SCAN single point with band energies (56 atoms, 36 k-points, bands at 4 k-points): 33 s on 16 vCPUs (Intel Xeon).", "Our DFT code, r²SCAN DFPT Γ-point phonons, permittivity and Born charges with their ground state (56 atoms, 18 k-points, further k-points of its own for the field's response): 5.7 min on 16 vCPUs (Intel Xeon).", "pydefect, finite-size charge corrections, 12 runs: 1 to 2 s each on 4 vCPUs (AMD EPYC), summing to 23 s.", "Our DFT code, r²SCAN single point, 4 runs (112 atoms, 1 k-point): from 63 s (charged cell) to 4.1 min (spin-polarised) on 4 vCPUs (Intel Xeon), summing to 9.7 min.", "Its runs, timed or not, include those on the perfect crystal, and any on an element, but not those behind its hull of competing phases."]}}